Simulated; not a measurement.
{"fragment": "SiCl3N(CH3)2", "formula": "SiC2H6NCl3", "face": "tetragonal WSi₂(112)", "about": "Part of a network of reactions for the thermal atomic layer deposition of WSi2 on itself. The slab was cut from the crystal at rev-vdW-DF2's lattice (a = 3.226, c = 7.858 Å), and is 8.4 Å thick, with its lowest 57% of atoms held and Si outermost. In rev-vdW-DF2 it had the lowest surface energy of 19 endings of 9 low-index faces that aren't polar, each in its smallest cell, at chemical potentials midway between those of the film's equilibria with its two neighbouring solids. In rev-vdW-DF2's tests of this slab with Cl, CO and an adatom, a finer k-mesh than the energies' moved an energy of adsorption by up to 0.005 eV (0.3%), a wider cell (where the site was the same) by 0.04 eV (2.4%), and more held layers by 0.09 eV (5.5%), where the percentages are of those energies' mean size. Its outer atoms shift off their symmetric places, in patterns that lie within 0.02 eV a cell of one another. The film is taken to be this form of the crystal, though it may grow in another, or be amorphous.", "method": "Plane-wave PAW DFT. rev-vdW-DF2 made the structures and vibrations, from starts that learned potentials proposed, and r²SCAN+rVV10, optB88-vdW and RPBE are single points on those structures. optB88-vdW is close kin to rev-vdW-DF2, so their agreement shows little, and RPBE has no dispersion, so it binds large fragments too weakly. A star marks what is adsorbed. Each fragment is alone in its cell on a clean face, where a film that grows is crowded and rough. Energies are electronic, with no zero-point energy unless they say so. The slab is W24Si60, with its lowest 48 atoms held, in a cell of 1.24 nm² by 27.5 Å, with a dipole correction. Its k-mesh is 2×2 shifted for structures and 3×3 for energies, which are extrapolated from a Gaussian smearing of 0.2 eV. Each energy had a search for lower electronic states. rev-vdW-DF2's also tested for a magnet, and the other methods have spin only where it found one. Free molecules and solids were relaxed in rev-vdW-DF2 too, in cells and meshes of their own, and each method has one cutoff for them and the slab. Atoms count as bonded within 1.22 times the sum of their covalent radii plus 0.1 Å, and hollows of different stacking aren't told apart. Wavenumbers are with the slab held still, so by the reduced mass the stretch of a bond to one of its atoms is too low, by up to about half where that atom is much the lighter.", "search": "The learned potential PET-MAD relaxed 112 starts, which were made by bringing the free molecule down onto the face, so a form that lies behind a barrier isn't among them. It then tried 96 changes to the lowest. Another learned potential relaxed 144 more starts. DFT relaxed 5 of the proposed structures.", "known_errors": ["Against 9 binding energies of H, O and small molecules on Ru, Rh and Ir, derived from measurements, the mean absolute error was 0.33 eV (29% of the mean size) in rev-vdW-DF2, 0.49 (43%) in r²SCAN+rVV10, 0.33 (29%) in optB88-vdW and 0.29 (25%) in RPBE. In rev-vdW-DF2, all of them were too strong. RPBE's error is mostly that of NH₃ and two alkanes, which it binds too weakly or not at all. In rev-vdW-DF2, 7 differences between them of over 0.2 eV (0.61 on average) were 25% off, and 100% had the right sign. So rev-vdW-DF2 missed our pass mark (0.2 eV and 25%, with differences under 50% off and 85% right in sign). Trends between faces are barely tested. No measured case had a halogen, a precursor or a large ligand, or was on Mo or a compound.", "A random 75 early fragments were searched again, about three times as hard and from another seed. In rev-vdW-DF2 that found a state over 0.1 eV lower (3% of a mean formation energy) in 6 of them, by at most 0.8 eV. The larger ones among them had had about 50 to 65 starts on PET-MAD, where later ones have 112."], "adsorption_energy_eV": {"reaction": "SiCl3N(CH3)2(g) → SiCl3N(CH3)2*", "rev-vdW-DF2": -0.98, "r²SCAN+rVV10": -1.08, "optB88-vdW": -1.05, "RPBE": 0.37, "range": "1.45 eV, 167% of their mean size (0.10 eV without RPBE)", "signs": "differ, but only by RPBE's"}, "formation_energy_eV": {"reaction": "2 CH4(g) + NH3(g) + SiH4(g) + 3 HCl(g) → SiCl3N(CH3)2* + 6 H2(g)", "rev-vdW-DF2": -2.06, "r²SCAN+rVV10": -2.08, "optB88-vdW": -2.27, "RPBE": 0.18, "range": "2.45 eV, 149% of their mean size (0.21 eV without RPBE)", "signs": "differ, but only by RPBE's"}, "desorption": {"about": "Whole, by detailed balance with an ideal gas, assuming that every collision sticks with no barrier, on 15 sites a nm². It may react sooner. The adsorbate's atoms vibrate harmonically on a rigid slab, with imaginary modes and those under 50 cm⁻¹ raised to that, which understates the entropy of what is loosely bound.", "°C": [200, 300, 400], "rev-vdW-DF2_zero_point_change_on_adsorbing_eV": 0.04, "free_energy_of_adsorption_at_10_Pa_eV": {"rev-vdW-DF2": [0.49, 0.78, 1.07], "r²SCAN+rVV10": [0.39, 0.68, 0.96], "optB88-vdW": [0.41, 0.7, 0.99]}, "log10_rate_constant_per_s": {"rev-vdW-DF2": [9.0, 10.6, 11.7], "r²SCAN+rVV10": [7.9, 9.7, 10.9], "optB88-vdW": [8.1, 9.9, 11.1], "range": [1.1, 0.9, 0.8]}, "unbound_at_this_structure_or_too_weakly_bound_for_a_rate_in": ["RPBE"]}, "in_rev-vdW-DF2": {"bonded": "N to 1 Si", "bonds_to_the_slab_Å": {"N5–Si(s)": [2.17]}, "own_bonds_Å": {"C1–N5": 1.5, "N5–C6": 1.5, "N5–Si10": 1.8, "Si10–Cl11": 2.03, "Si10–Cl12": 2.05, "Si10–Cl13": 2.03}, "bader_charge_e": -0.03, "bader_charges_e": {"C1": 0.24, "N5": -1.47, "C6": 0.24, "Si10": 2.9, "Cl11": -0.73, "Cl12": -0.72, "Cl13": -0.73}, "work_function_eV": {"clean": 4.63, "with_it": 3.85}, "largest_move_of_a_slab_atom_Å": 0.04, "wavenumbers_cm-1": "27 38 45 71 74 91 134 161 188 194 212 229 252 263 320 333 421 448 580 612 635 862 977 1074 1084 1141 1203 1380 1405 1420 1428 1440 1445 2928 2931 3001 3002 3032 3037", "poses_and_their_eV_above_it_on_the_structures_mesh": [["N to 1 Si", 0.0], ["N to 1 Si", 0.05], ["no bond to the slab", 0.33]], "structure_Å": "C1 0.00 0.00 2.50; H2 0.20 0.22 3.56; H3 0.62 0.65 1.86; H4 0.25 -1.05 2.27; N5 -1.44 0.27 2.17; C6 -1.74 1.71 2.49; H7 -1.08 2.33 1.87; H8 -1.56 1.91 3.55; H9 -2.78 1.94 2.23; Si10 -2.51 -0.82 3.11; Cl11 -2.06 -2.75 2.71; Cl12 -2.15 -0.49 5.10; Cl13 -4.46 -0.37 2.75; Si(s) -1.50 0.16 0.00"}, "run_times": ["a search for a fragment's poses with the learned potential PET-MAD (97 atoms): 887 s on 16 vCPUs (AMD EPYC).", "relaxations with a learned potential, and not DFT (97 atoms): 17 s on one shared H100.", "rev-vdW-DF2 relaxation of a slab, 6 runs (84 to 97 atoms): 26 to 416 s each on 16 vCPUs (AMD EPYC, Intel Xeon).", "rev-vdW-DF2 single point on a slab, with a search for lower electronic states, 3 runs (84 to 97 atoms): 15 to 300 s each on 16 vCPUs (AMD EPYC).", "r²SCAN+rVV10 single point on a slab, with a search for lower electronic states, 2 runs (84 to 97 atoms): 90 to 361 s each on 16 vCPUs (AMD EPYC, Intel Xeon).", "optB88-vdW single point on a slab, with a search for lower electronic states, 2 runs (84 to 97 atoms): 30 to 96 s each on 16 vCPUs (AMD EPYC, Intel Xeon).", "RPBE single point on a slab, with a search for lower electronic states, 2 runs (84 to 97 atoms): 36 to 39 s each on 16 vCPUs (AMD EPYC, Intel Xeon).", "rev-vdW-DF2 force constants of an adsorbate by finite differences in the DFT code, 3 runs (97 atoms): 328 to 1,862 s each on 16 vCPUs (AMD EPYC, Intel Xeon)."]}